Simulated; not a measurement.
{"what": "the Mo 3d and S 2p XPS lines at a defect", "defect": "a vacancy of S", "place": "1.5 Å into the monolayer MoS₂ from interface 2, monolayer MoS₂ over amorphous Al₂O₃", "stack": "amorphous Al₂O₃ on monolayer MoS₂", "model": "The clean cell has 210 atoms and is 12.7 × 11.0 Å in the plane. It repeats 6 Å of monolayer MoS₂ and 13 Å of amorphous Al₂O₃, with no vacuum. The periodic stack alternates unstrained monolayer MoS₂ with amorphous Al₂O₃, whose outermost O atoms are 11 Å apart, across van der Waals gaps. The oxide's faces have 2.9 hydroxyl groups per nm². The oxide was melted and quenched alone, between flat walls, on the learned potential NEP89, and then annealed on the learned potential PET-MAD, while a restraint kept the film from polarising along the normal. This one was chosen from 8 that r²SCAN+rVV10 relaxed, by their energies, gaps, built-in fields and odd coordinations. r²SCAN+rVV10 aged it by keeping whichever of 168 local disturbances lowered it, and relaxed its atoms and its period. It is one model of many possible local structures. The disorder of so small a cell leaves a built-in field of about 0.4 V/nm in the film, in HSE06, which shifts its levels with depth.", "method": "XPS binding energies by ΔSCF in VASP 6.6.1, with plane waves to 420 eV and PAW potentials, in the screened hybrid HSE06, the meta-GGA r²SCAN and the GGA PBEsol, each self-consistent. A binding energy is the total energy with one core electron taken from one atom, less the ground state's, with the atoms held. The valence electrons relax about the hole. The hole is spherical and has no spin, and the other core electrons are frozen, so there are no multiplets, spin–orbit splittings, satellites or widths. The structures were relaxed beforehand in our DFT code's HSE06 with D3(BJ). The runs have the one k-point (¼, ¼, ¼). The electron leaves the cell, and the hole's periodic images are removed by this study's own solution of Komsa and Pasquarello's model, with the layers' calculated optical permittivities. That leaves a lone hole at its nearest interface, with the thick layer on each side going on for ever, and with any layer of under 8.5 Å between them as it is. No layer has free carriers. That model has 0.9 Å of vacuum on each side of the monolayer, which best fitted the calculated potential about holes in such stacks. The defect has the lowest form that a search found near its site, from starts that were built by rule or proposed by learned potentials. It's named as it was built, and its bonds show what it became. Only a few of the added and near atoms have a hole. Most near ones were picked for a bond to an added atom or for the largest change of their potential in our DFT code, so they aren't typical. Each charge has the spin that a search for lower electronic states found in our DFT code, and keeps it with the hole. Of the charges that stayed at the defect, those given are up to three that HSE06 has lowest as the Fermi level crosses the gap of monolayer MoS₂, with the one at its top, and the neutral one of a bare O vacancy. None under −4 was tried, and those over +4 only for some impurities and added protons. The defect's own images are removed by that model too, with static permittivities, and its cell is lined up with the clean stack at the far atoms. The PAW files are Al_GW, H, Mo_sv, O and S_GW. VASP's warning from BRMIX comes once, as a charged cell's run starts from neutral atoms' densities, and is harmless there. Where mixing didn't settle, a run went on by direct minimisation, and any error from FEXCP is that first try's.", "known_errors": "Against measurements, this study's HSE06 values (r²SCAN's at metals) were off on average by 0.32 eV (28.4%) in 55 shifts of atoms at interfaces or defects (with the right sign in 50 of the 51 of 0.3 eV or more), 0.33 eV (12.1%) in 16 shifts between layers (with the right sign in 16 of the 16 of 0.3 eV or more) and 0.42 eV (42% of a typical shift of 1 eV) in 38 lines counted from another element's or from a metal's Fermi level. Our marks are 25% with nine right signs in ten for each of the first two groups, and 0.5 eV for the third. By those, the first misses. Without GeO₂'s values, whose miss led us to change Ge's PAW file, the first group was 0.29 eV (26.6%) off, and the first misses. 49 more measured values have no calculated one. A measured peak's assignment to a bonding is itself often inferred, and some were measured on another shell, as Ga's and Ge's 3d. As a test of the frozen core, HSE06's shifts between gas molecules were set against all-electron ΔSCF in PySCF: Mo 3d was, in one shift, 0.33 eV (7%) too large; S 2p was, on average over 2 shifts, 0.52 eV (7%) too large. In r²SCAN, a cell of twice the area moved six shifts in three clean stacks by up to 0.04 eV (4% of a shift of 1 eV), and a 4 × 4 mesh of k-points by up to 0.01. A shift between two layers includes this model's interface dipole. Its error can only be judged from the band offsets, which have the functional's own error too. In our DFT code's HSE06 its barrier for holes from MoS₂ into amorphous Al₂O₃, as a mean over its interfaces, is 2.48 eV (75%) under one laboratory's measurement, which was probably on sapphire. Over this study's defects the size checks average 0.02, 0.03 and 0.07 eV at charges 0, ±1 and ±2 (about 9, 3 and 6% of the initial-state changes), though far-reaching forms have none. At ±3 and ±4, where few have one, the correction for the defect's images averages 0.4 eV (25%). No higher charge has one, so those are the least sure. ", "notes": ["In HSE06 the hole on S43 in charge +1 moves the unpaired electrons among the defect's atoms, which is counted in its screening, though sudden photoemission need not do that.", "In PBEsol the hole on Mo42 in charge −1 moves the unpaired electrons among the defect's atoms, which is counted in its screening, though sudden photoemission need not do that.", "An unpaired electron splits the lines of the atoms that it lies on, and the values are of the mean.", "No value is given where it wasn't run, as r²SCAN's hole had drawn electrons into an empty level. That is so in HSE06 for Mo42 in charge +1.", "No value is given where the hole pulls an empty level under the filled ones, and draws electrons into it, which sudden photoemission need not do. That is so in r²SCAN for Mo42 in charge +1 and S43 in charge +1.", "No value is given where the ground state's electrons don't lie as in the state that was relaxed. That is so in PBEsol for Mo42 in charge +1 and S43 in charge +1.", "No value is given where the hole moves an electron from one of the defect's orbitals to another, which sudden photoemission need not do. That is so in HSE06 and r²SCAN for Mo42 in charge −1."], "conventions": "A shift is positive where the binding energy is higher, and counts from a layer's mean line in the clean stack: Mo 3d and S 2p from that of the monolayer MoS₂. A mean line is that of the layer's regular inner atoms, with their mean initial state and the mean screening of up to three of them. A shift's initial-state part is that of the core's Kohn–Sham level in the ground state, and its final-state part is the rest, which comes from how the hole is screened. Each binding energy is calculated as a difference from the same line in a gas, and put on an absolute scale by the measured Mo 3d₅/₂ at 233.9 eV in Mo(C₅H₅)₂H₂ (as given in Wiebelhaus, Inorg. Chem.) and S 2p₃/₂ at 170.2 eV in H₂S (as given in Jolly, Lawrence Berkeley Laboratory report LBL-2565, 1974). A shift uses no measured value. The valence edge of monolayer MoS₂ is the lone sheet's, at the layer's middle in the clean stack, in each functional's own bands, and a crystal's includes spin–orbit coupling. Its distance from this cell's last filled level is our DFT code's, with r²SCAN's for PBEsol. A measurement from the Fermi level is higher by that level's height over the edge. An IAO charge is an atom's charge in our DFT code's intrinsic atomic orbitals, in HSE06, without the hole. Atoms keep their numbers in the clean stack. A depth counts from the plane that divides two layers, which an interface's own atoms can lie on either side of. Interface 1 is monolayer MoS₂ under amorphous Al₂O₃. Interface 2 is monolayer MoS₂ over amorphous Al₂O₃. Added atoms follow the last. A change is an atom's binding energy with the defect, less its own in the clean stack. Places in Å count from the defect's centre, with z across the layers. A size check is what a cell of twice the area, relaxed again, would add to a line's initial-state part, going by the potential at that atom in our DFT code's HSE06. The values don't include it.", "mean_lines_of_the_clean_stack": [{"line": "Mo 3d", "layer": "monolayer MoS₂", "inner_atoms": 16, "of_which_a_hole_counts_in_the_mean": 1, "shift_eV": "the zero", "Mo 3d₅/₂ binding energy from the valence edge of monolayer MoS₂, eV": {"HSE06": 228.38, "r²SCAN": 228.5, "PBEsol": 228.49}, "standard_deviation_of_their_initial_state_shifts_in_PBEsol_eV": 0.02, "slope_of_the_layer's_initial_state_shifts_along_z_in_PBEsol_eV_per_nm": -0.02, "part of the line that is screening by the other layers, in the continuum model, eV": 0.15}, {"line": "S 2p", "layer": "monolayer MoS₂", "inner_atoms": 32, "of_which_a_hole_counts_in_the_mean": 1, "shift_eV": "the zero", "S 2p₃/₂ binding energy from the valence edge of monolayer MoS₂, eV": {"HSE06": 160.82, "r²SCAN": 161.0, "PBEsol": 161.31}, "standard_deviation_of_their_initial_state_shifts_in_PBEsol_eV": 0.05, "slope_of_the_layer's_initial_state_shifts_along_z_in_PBEsol_eV_per_nm": -0.02, "part of the line that is screening by the other layers, in the continuum model, eV": 0.18}], "the_same_atoms_in_the_clean_stack": [{"atom": "Mo42", "place": "3.1 Å into the monolayer MoS₂ from interface 1", "bonds_angstrom": {"S37": 2.388, "S34": 2.39, "S44": 2.391, "S43": 2.392, "S36": 2.393, "S33": 2.393}, "iao_charge": 0.41, "Mo 3d shift, eV": {"HSE06": 0.0, "r²SCAN": -0.01, "PBEsol": -0.01}, "parts_of_PBEsol's_shift_eV": {"initial_state": -0.01, "final_state": 0.0}}, {"atom": "S43", "place": "1.5 Å into the monolayer MoS₂ from interface 1", "bonds_angstrom": {"Mo48": 2.384, "Mo12": 2.392, "Mo42": 2.392}, "bond_angles_degrees": [83, 83, 83], "iao_charge": -0.19, "S 2p shift, eV": {"HSE06": 0.06, "r²SCAN": 0.07, "PBEsol": 0.07}, "parts_of_PBEsol's_shift_eV": {"initial_state": 0.02, "final_state": 0.05}}], "with_the_defect": [{"charge": "+1", "net_spin_moment_mu_B": 1, "hirshfeld_spins_in_dft's_HSE06": {"Mo12": 0.22, "Mo42": 0.24, "Mo48": 0.23}, "Fermi levels at which our DFT code's HSE06 has it lowest of the charges that stayed at the defect, in eV over the valence edge of monolayer MoS₂ where that layer comes nearest, in a gap of 2.12 eV": [0.0, 0.13], "place": "1.6 Å into the monolayer MoS₂ from interface 2", "atoms_with_a_hole": [{"atom": "Mo42", "which": "2.4 Å from the defect's centre", "place": "3.0 Å into the monolayer MoS₂ from interface 1", "bonds_angstrom": {"S43": 2.36, "S37": 2.363, "S34": 2.366, "S36": 2.371, "S33": 2.371}, "iao_charge": 0.41, "size_check_eV": 0.01}, {"atom": "S43", "which": "3.1 Å from the defect's centre", "place": "1.5 Å into the monolayer MoS₂ from interface 1", "bonds_angstrom": {"Mo48": 2.351, "Mo12": 2.36, "Mo42": 2.36}, "bond_angles_degrees": [85, 86, 86], "iao_charge": -0.16, "S 2p shift, eV": {"HSE06": 0.41}, "change_eV": {"HSE06": 0.35}, "size_check_eV": -0.01}], "near_atoms_angstrom": {"Mo48": [0.1, 1.77, 1.62], "Mo42": [-1.49, -1.01, 1.59], "Mo12": [1.7, -1.0, 1.57], "S47": [-1.46, 2.63, 0.05], "S37": [-3.02, -0.09, 0.04], "S43": [0.11, -0.09, 3.06], "S16": [1.64, 2.63, 0.05], "S34": [-1.46, -2.79, 0.04], "S14": [3.24, -0.09, 0.01], "S5": [1.68, -2.8, 0.03], "Mo45": [-3.03, 1.73, 1.59], "Mo26": [3.23, 1.72, 1.56], "Mo41": [0.11, -3.7, 1.58], "S36": [-3.07, -0.12, 3.12], "S46": [-1.46, 2.68, 3.14], "S15": [1.67, 2.67, 3.13], "S33": [-1.5, -2.82, 3.13]}}, {"charge": "0", "net_spin_moment_mu_B": 0, "Fermi levels at which our DFT code's HSE06 has it lowest of the charges that stayed at the defect, in eV over the valence edge of monolayer MoS₂ where that layer comes nearest, in a gap of 2.12 eV": [0.13, 1.44], "place": "1.6 Å into the monolayer MoS₂ from interface 2", "atoms_with_a_hole": [{"atom": "Mo42", "which": "2.4 Å from the defect's centre", "place": "3.0 Å into the monolayer MoS₂ from interface 1", "bonds_angstrom": {"S43": 2.356, "S33": 2.376, "S37": 2.377, "S36": 2.377, "S34": 2.381}, "iao_charge": 0.38, "Mo 3d shift, eV": {"HSE06": -0.09, "r²SCAN": -0.12, "PBEsol": -0.13}, "parts_of_PBEsol's_shift_eV": {"initial_state": -0.03, "final_state": -0.1}, "change_eV": {"HSE06": -0.08, "r²SCAN": -0.11, "PBEsol": -0.12}, "parts_of_PBEsol's_change_eV": {"initial_state": -0.02, "final_state": -0.1}, "size_check_eV": -0.01}, {"atom": "S43", "which": "3.1 Å from the defect's centre", "place": "1.5 Å into the monolayer MoS₂ from interface 1", "bonds_angstrom": {"Mo48": 2.347, "Mo12": 2.355, "Mo42": 2.356}, "bond_angles_degrees": [82, 82, 82], "iao_charge": -0.16, "S 2p shift, eV": {"HSE06": 0.04, "r²SCAN": 0.04, "PBEsol": 0.02}, "parts_of_PBEsol's_shift_eV": {"initial_state": -0.08, "final_state": 0.1}, "change_eV": {"HSE06": -0.02, "r²SCAN": -0.03, "PBEsol": -0.05}, "parts_of_PBEsol's_change_eV": {"initial_state": -0.1, "final_state": 0.05}, "size_check_eV": 0.0}], "near_atoms_angstrom": {"Mo42": [-1.52, -0.9, 1.6], "Mo12": [1.56, -0.89, 1.58], "Mo48": [0.02, 1.78, 1.62], "S37": [-3.07, 0.0, 0.04], "S47": [-1.52, 2.68, 0.04], "S34": [-1.52, -2.69, 0.03], "S16": [1.55, 2.68, 0.05], "S5": [1.57, -2.69, 0.03], "S14": [3.12, 0.0, 0.01], "S43": [0.03, -0.01, 3.14], "Mo45": [-3.11, 1.81, 1.58], "Mo41": [0.03, -3.63, 1.57], "Mo26": [3.16, 1.8, 1.56], "S4": [1.62, -2.69, 3.1], "S36": [-3.14, -0.03, 3.11], "S33": [-1.57, -2.73, 3.11], "S46": [-1.54, 2.75, 3.13]}, "PBEsol's initial-state changes of the near atoms' lines, with no hole, eV": {"Mo42 3d": -0.02, "Mo12 3d": -0.02, "Mo48 3d": -0.02, "S37 2p": 0.03, "S47 2p": 0.02, "S34 2p": 0.02, "S16 2p": 0.02, "S5 2p": 0.02, "S14 2p": 0.01, "S43 2p": -0.1, "Mo45 3d": 0.04, "Mo41 3d": 0.03, "Mo26 3d": 0.04, "S4 2p": 0.09, "S36 2p": 0.09, "S33 2p": 0.09, "S46 2p": 0.08}}, {"charge": "−1", "net_spin_moment_mu_B": 1, "hirshfeld_spins_in_dft's_HSE06": {"Mo12": 0.61, "Mo42": -0.32, "Mo48": 0.65}, "Fermi levels at which our DFT code's HSE06 has it lowest of the charges that stayed at the defect, in eV over the valence edge of monolayer MoS₂ where that layer comes nearest, in a gap of 2.12 eV": [1.45, 2.09], "place": "1.6 Å into the monolayer MoS₂ from interface 2", "new_bonds_angstrom": {"Al99–O135": 2.1}, "atoms_with_a_hole": [{"atom": "Mo42", "which": "2.3 Å from the defect's centre", "place": "3.0 Å into the monolayer MoS₂ from interface 1", "bonds_angstrom": {"S43": 2.359, "S33": 2.381, "S37": 2.383, "S34": 2.384, "S36": 2.385}, "iao_charge": 0.36, "Mo 3d shift, eV": {"PBEsol": -0.77}, "parts_of_PBEsol's_shift_eV": {"initial_state": -0.57, "final_state": -0.2}, "change_eV": {"PBEsol": -0.76}, "parts_of_PBEsol's_change_eV": {"initial_state": -0.56, "final_state": -0.2}}, {"atom": "S43", "which": "3.2 Å from the defect's centre", "place": "1.5 Å into the monolayer MoS₂ from interface 1", "bonds_angstrom": {"Mo48": 2.356, "Mo42": 2.359, "Mo12": 2.366}, "bond_angles_degrees": [82, 82, 86], "iao_charge": -0.19, "S 2p shift, eV": {"HSE06": -0.51, "r²SCAN": -0.49, "PBEsol": -0.48}, "parts_of_PBEsol's_shift_eV": {"initial_state": -0.63, "final_state": 0.15}, "change_eV": {"HSE06": -0.57, "r²SCAN": -0.55, "PBEsol": -0.55}, "parts_of_PBEsol's_change_eV": {"initial_state": -0.66, "final_state": 0.11}}], "near_atoms_angstrom": {"Mo42": [-1.4, -0.88, 1.6], "Mo48": [0.08, 1.85, 1.67], "Mo12": [1.69, -0.93, 1.62], "S37": [-2.96, 0.02, 0.04], "S34": [-1.4, -2.67, 0.03], "S47": [-1.44, 2.71, 0.05], "S16": [1.63, 2.69, 0.08], "S43": [0.14, 0.01, 3.15], "S5": [1.68, -2.69, 0.03], "S14": [3.22, 0.0, 0.04], "Mo45": [-3.03, 1.84, 1.58], "Mo41": [0.13, -3.63, 1.58], "Mo26": [3.27, 1.83, 1.56], "S36": [-3.03, 0.0, 3.11], "S33": [-1.46, -2.72, 3.12], "S46": [-1.49, 2.79, 3.16], "S4": [1.73, -2.72, 3.12]}, "PBEsol's initial-state changes of the near atoms' lines, with no hole, eV": {"Mo42 3d": -0.56, "Mo48 3d": -0.83, "Mo12 3d": -0.78, "S37 2p": -0.42, "S34 2p": -0.41, "S47 2p": -0.45, "S16 2p": -0.43, "S43 2p": -0.66, "S5 2p": -0.44, "S14 2p": -0.46, "Mo45 3d": -0.37, "Mo41 3d": -0.36, "Mo26 3d": -0.38, "S36 2p": -0.37, "S33 2p": -0.38, "S46 2p": -0.38, "S4 2p": -0.38}}, {"charge": "−2", "net_spin_moment_mu_B": 2, "hirshfeld_spins_in_dft's_HSE06": {"Mo12": 0.65, "Mo26": -0.1, "Mo42": 0.69, "Mo45": -0.1, "Mo48": 0.67}, "Fermi levels at which our DFT code's HSE06 has it lowest of the charges that stayed at the defect, in eV over the valence edge of monolayer MoS₂ where that layer comes nearest, in a gap of 2.12 eV": [2.1, 2.12], "place": "1.6 Å into the monolayer MoS₂ from interface 2", "new_bonds_angstrom": {"Al58–O141": 2.09, "Al99–O135": 2.09}, "atoms_with_a_hole": [{"atom": "Mo42", "which": "2.4 Å from the defect's centre", "place": "2.9 Å into the monolayer MoS₂ from interface 1", "bonds_angstrom": {"S43": 2.368, "S33": 2.375, "S36": 2.38, "S37": 2.387, "S34": 2.389}, "iao_charge": 0.33, "Mo 3d shift, eV": {"HSE06": -1.68, "r²SCAN": -1.61, "PBEsol": -1.52}, "parts_of_PBEsol's_shift_eV": {"initial_state": -1.45, "final_state": -0.07}, "change_eV": {"HSE06": -1.67, "r²SCAN": -1.6, "PBEsol": -1.51}, "parts_of_PBEsol's_change_eV": {"initial_state": -1.44, "final_state": -0.07}}, {"atom": "S43", "which": "3.2 Å from the defect's centre", "place": "1.4 Å into the monolayer MoS₂ from interface 1", "bonds_angstrom": {"Mo48": 2.361, "Mo42": 2.368, "Mo12": 2.372}, "bond_angles_degrees": [84, 84, 84], "iao_charge": -0.22, "S 2p shift, eV": {"HSE06": -1.04, "r²SCAN": -0.99, "PBEsol": -0.94}, "parts_of_PBEsol's_shift_eV": {"initial_state": -1.14, "final_state": 0.2}, "change_eV": {"HSE06": -1.1, "r²SCAN": -1.06, "PBEsol": -1.01}, "parts_of_PBEsol's_change_eV": {"initial_state": -1.17, "final_state": 0.16}}], "near_atoms_angstrom": {"Mo42": [-1.42, -0.89, 1.66], "Mo48": [0.14, 1.86, 1.68], "Mo12": [1.74, -0.86, 1.64], "S37": [-2.93, 0.04, 0.06], "S34": [-1.38, -2.65, 0.05], "S47": [-1.39, 2.72, 0.06], "S5": [1.7, -2.64, 0.04], "S43": [0.16, 0.03, 3.17], "S16": [1.67, 2.71, 0.08], "S14": [3.26, 0.04, 0.03], "Mo45": [-3.01, 1.87, 1.58], "Mo41": [0.17, -3.62, 1.58], "Mo26": [3.32, 1.86, 1.57], "S36": [-3.04, 0.05, 3.14], "S33": [-1.43, -2.74, 3.14], "S46": [-1.46, 2.8, 3.16], "S4": [1.75, -2.7, 3.11]}, "PBEsol's initial-state changes of the near atoms' lines, with no hole, eV": {"Mo42 3d": -1.44, "Mo48 3d": -1.41, "Mo12 3d": -1.38, "S37 2p": -0.9, "S34 2p": -0.88, "S47 2p": -0.87, "S5 2p": -0.85, "S43 2p": -1.17, "S16 2p": -0.81, "S14 2p": -0.85, "Mo45 3d": -0.78, "Mo41 3d": -0.76, "Mo26 3d": -0.74, "S36 2p": -0.88, "S33 2p": -0.89, "S46 2p": -0.87, "S4 2p": -0.86}}], "agreement_of_the_functionals_on_the_changes": {"margin": 0.1, "all methods": {"on_each_atom's_sign": {"agree": 3, "disagree": 0, "too_close_to_tell": 2}, "on_each_pair's_order": {"agree": 9, "disagree": 0, "too_close_to_tell": 1}}, "PBEsol against HSE06": {"on_each_atom's_sign": {"agree": 3, "disagree": 0, "too_close_to_tell": 2}, "on_each_pair's_order": {"agree": 9, "disagree": 0, "too_close_to_tell": 1}, "mean_difference": 0.04, "mean_absolute_difference_as_percent_of_the_mean_size": 9.9, "mean_absolute_difference_in_changes_between_atoms_as_percent_of_their_mean_size": 12.0}, "r²SCAN against HSE06": {"on_each_atom's_sign": {"agree": 3, "disagree": 0, "too_close_to_tell": 2}, "on_each_pair's_order": {"agree": 9, "disagree": 0, "too_close_to_tell": 1}, "mean_difference": 0.018, "mean_absolute_difference_as_percent_of_the_mean_size": 4.9, "mean_absolute_difference_in_changes_between_atoms_as_percent_of_their_mean_size": 5.8}}, "median minutes for one hole on 32 CPUs, with each functional starting from the last one's orbitals": {"PBEsol": 3.6, "r²SCAN": 5.9, "HSE06": 27.4}, "run_times": ["single points of the ground state in VASP, in PBEsol, then r²SCAN, then HSE06, 5 runs (209 to 210 atoms): 1,316 to 5,802 s each on 32 vCPUs (AMD EPYC, Intel Xeon).", "single points with a core hole in VASP, in PBEsol, then r²SCAN, then HSE06, 11 runs (209 to 210 atoms): 1,213 to 7,197 s each on 32 vCPUs (AMD EPYC, Intel Xeon).", "single points with a core hole in VASP, in PBEsol, then r²SCAN, 4 runs (209 atoms): 287 to 1,095 s each on 32 vCPUs (AMD EPYC, Intel Xeon)."]}